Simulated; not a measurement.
{"molecule": "BMe2(tBu)", "what": "The cross section and rate for the ionisation of (tert-butyl)dimethylborane by electrons, with its polarisability, in the gas", "formula": "C6H15B", "ligands": {"Me": "methyl", "tBu": "tert-butyl"}, "about": "Each species is calculated as one molecule in vacuum, in its lowest form found. Molecules are chosen to fill series, and some have never been made.", "series": ["The ions of MMe2(tBu), in the gas", "The ions of B(tBu)X2, in the gas", "The ions of BMe2X, in the gas"], "method": {"structure": "The lowest form found of the neutral, a singlet, from starts that the learned potential OrbMol-v2 proposed. It was relaxed in ωB97X-D3(BJ), in PySCF.", "cross_section": "The binary-encounter-Bethe (BEB) model of Kim and Rudd (Phys. Rev. A 50, 3954), a formula with no fitted constant, on the binding and kinetic energies of Hartree–Fock orbitals from PySCF 2.15.1. Those are in def2-TZVP. The level with the largest share (100%) of the orbital that ωB97X-D3(BJ)'s ion lacks is moved to ωB97M-V's vertical ionisation energy, as is any that lies above that, and the others keep Hartree–Fock's energies, which are often too deep. The rates depend strongly on those levels, so they're rougher than the peak. It's the total over all the ions that a collision gives, but leaves out excitation followed by autoionisation. Orbitals of like energies are listed together.", "on_G₀W₀'s_levels": "The same sum, on ωB97X-D3(BJ)'s orbitals in that basis, with their binding energies from PySCF's G₀W₀ (density-fitted, by analytic continuation), and with no level moved. Each estimates a band of the photoelectron spectrum, without spin–orbit coupling, though beyond about 20 eV a real band often breaks up into satellites. Levels that DFT puts deeper than 40 eV only keep DFT's energies, and are marked so. A level's make-up is Löwdin's, in the free atoms' orbitals.", "dipole_and_polarisability": "ωB97M-V without its VV10 term, in PySCF, with all electrons in x2c-TZVPPall and diffuse functions. The polarisability is the electronic part alone, from the dipole in small static fields."}, "checks_against_measurements": ["On 13 measured peak cross sections of main-group molecules (etchants, CO2 and halides of Si, Ga, Ge and Sn), BEB on Hartree–Fock's levels is off by a mean of 1.54 Å² (20.6%), and it misses the limits that were set beforehand (20% in values, 50% in their differences, and 85% of those with the right sign). Its mean signed error is -9.8%, and its largest is 3.71 Å². Its differences between related molecules are 38% off, and 10 of the 11 that are clearly not zero have the right sign. On those 13, BEB on G₀W₀'s levels is off by 22.7%, and misses the limits too. On 7 more (alcohols, oxides of nitrogen and C2H2), which are too few to judge, the two are off by 12.5% and 20.6%, or 16.1% and 19.5% with a rough value for SiMe4.", "The rates, and the cross sections away from the peak, aren't checked.", "On 240 measured photoelectron bands up to 20 eV, of 50 small closed-shell molecules with no metal (matched in order), G₀W₀ is off by a mean of 0.24 eV (1.6%) and at most 1.0 eV, which passes the limit of 3% that was set beforehand. On 58 measured first bands of closed shells, many with heavy atoms, G₀W₀ is off by a mean of 0.15 eV (1.3%) and at most 0.5 eV, which passes the limit of 3% that was set beforehand. Radicals' aren't checked.", "On 16 measured polarisabilities (of hydrides, halides, three metallocenes and OsO4), ωB97M-V is off by a mean of 0.31 Å³ (3.6%), which passes the limit of 6% that was set beforehand, as do its trends. It had no case like this one, so this counts as unchecked."], "vertical_ionisation_energy_eV": {"ωB97M-V": 9.72, "PBE0-D3(BJ)": 9.45, "r²SCAN-D4": 9.25, "B2GP-PLYP-D3(BJ)": 9.69, "CCSD(T)": 9.85}, "Hartree–Fock_orbitals_[binding_eV,kinetic_eV,electrons]": [[10.9, 34.6, 2, "moved to the ionisation energy"], [11.6, 35.1, 2], [12.5, 33.8, 2], [12.9, 31.8, 2], [13.8, 28.3, 4], [14.2, 26.9, 4], [14.5, 27.1, 2], [14.9, 25.1, 4], [15.9, 26.2, 4], [16.2, 25.0, 2], [17.4, 26.7, 2], [20.7, 34.2, 2], [24.6, 35.3, 2], [25.2, 33.7, 4], [26.0, 32.8, 2], [29.3, 33.9, 2], [206.2, 296.6, 2], [304.9, 435.9, 12]], "BEB_cross_section_Å²": {"10 eV": 0.0369, "12 eV": 0.346, "15 eV": 1.63, "20 eV": 5.85, "30 eV": 12.1, "50 eV": 17.3, "70 eV": 18.4, "100 eV": 17.9, "200 eV": 14.1, "500 eV": 8.23, "1000 eV": 4.97}, "its_peak": {"eV": 74, "Å²": 18.5}, "BEB_rate_coefficient_for_Maxwellian_electrons_m³_per_s": {"kT = 2 eV": {"value": 2.8e-16, "with_the_methods'_highest_and_lowest_ionisation_energies": [2.7e-16, 3.3e-16]}, "kT = 3 eV": {"value": 2.7e-15, "with_the_methods'_highest_and_lowest_ionisation_energies": [2.6e-15, 2.9e-15]}, "kT = 5 eV": {"value": 2e-14, "with_the_methods'_highest_and_lowest_ionisation_energies": [2e-14, 2.1e-14]}, "kT = 10 eV": {"value": 1.2e-13, "with_the_methods'_highest_and_lowest_ionisation_energies": [1.2e-13, 1.2e-13]}}, "on_G₀W₀'s_levels": {"G₀W₀_levels_[binding_eV,kinetic_eV,electrons,make-up]": [[10.1, 35.2, 2, "59% C 2p, 21% H 1s"], [10.8, 35.9, 2, "71% C 2p"], [11.7, 34.3, 2, "74% C 2p, 23% H 1s"], [12.0, 32.4, 2, "66% C 2p, 25% H 1s"], [13.1, 29.1, 4, "58% C 2p, 40% H 1s"], [13.5, 27.8, 6, "59% C 2p, 36% H 1s"], [14.0, 26.4, 2, "60% C 2p, 34% H 1s"], [14.3, 24.7, 2, "59% C 2p, 33% H 1s"], [14.7, 27.8, 2, "62% C 2p, 23% H 1s"], [15.1, 25.5, 4, "66% C 2p, 28% H 1s"], [16.0, 26.9, 2, "67% C 2p, 21% H 1s"], [18.5, 34.8, 2, "36% C 2p, 28% C 2s"], [21.8, 36.3, 2, "50% C 2s, 36% H 1s"], [22.3, 34.5, 4, "47% C 2s, 32% H 1s"], [22.8, 33.5, 2, "49% C 2s, 31% H 1s"], [25.2, 34.5, 2, "62% C 2s"], [185.9, 296.1, 2, "99% B 1s", "DFT's"], [279.0, 435.5, 12, "99% C 1s", "DFT's"]], "BEB_cross_section_Å²": {"12 eV": 0.385, "15 eV": 2.28, "20 eV": 7.17, "30 eV": 14.1, "50 eV": 19.5, "70 eV": 20.5, "100 eV": 19.8, "200 eV": 15.5, "500 eV": 8.93, "1000 eV": 5.38}, "its_peak": {"eV": 72, "Å²": 20.5}, "BEB_rate_coefficient_for_Maxwellian_electrons_m³_per_s": {"kT = 2 eV": 3.4e-16, "kT = 3 eV": 3.3e-15, "kT = 5 eV": 2.5e-14, "kT = 10 eV": 1.4e-13}, "agreement": "Its first level, at 10.07 eV, is 4% above ωB97M-V's vertical ionisation energy. Its peak is 11% above that on Hartree–Fock's levels, and its rate at kT = 3 eV is 25% above theirs."}, "in_ωB97M-V": {"dipole_moment_D": 0.13, "mean_polarisability_Å³": 13.4}, "atoms_in_ωB97X-D3(BJ)_Å": "B 0.000 0.000 0.000; C -1.004 1.102 -0.515; H -0.937 2.024 0.088; H -2.039 0.740 -0.370; H -0.888 1.366 -1.577; C 1.003 -0.657 -1.022; H 1.455 -1.610 -0.710; H 1.834 0.066 -1.146; H 0.565 -0.776 -2.027; C 1.394 -0.675 2.081; C -0.025 -0.470 1.524; C -0.757 -1.832 1.490; C -0.795 0.483 2.450; H 1.354 -1.057 3.116; H 1.972 -1.397 1.483; H 1.959 0.272 2.100; H -0.222 -2.569 0.869; H -0.838 -2.248 2.509; H -1.782 -1.735 1.091; H -0.319 1.477 2.491; H -1.836 0.625 2.120; H -0.826 0.089 3.481", "run_times": ["ωB97X-D3(BJ) relaxations of a neutral species, with its vibrations, and its single points in four functionals and with spin–orbit coupling, and its ions at that structure, its Hartree–Fock orbitals and its dipole in small fields, in PySCF (22 atoms): 648 s on 8 vCPUs (AMD EPYC).", "ωB97X-D3(BJ) single points of a neutral and its cation, with the neutral's Hartree–Fock orbitals and G0W0 levels, in PySCF (22 atoms): 77 s on 8 vCPUs (Intel Xeon)."]}